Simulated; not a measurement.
{"formula": "SrSnVF6", "space_group": "P-31c", "property": "Mössbauer parameters", "of": {"nucleus": "119Sn"}, "method": {"name": "r²SCAN", "program": "dft", "known_error": "In our tests its isomer shifts missed 27 measured ones by 0.12 mm/s on average, and its splittings were typically a quarter off, and too large for tin(II)."}, "notes": ["The parameters are for atoms at rest. Velocities are for the γ ray of 23.87 keV. They are calculated without the U, on the structure and in the magnetic order that r²SCAN+U gave. The splitting has the sign of eQVzz, for the excited level's tabulated quadrupole moment Q of −132 mb (Stone, IAEA, INDC(NDS)-0833, 2021).", "The hyperfine field rests on the calculated magnetic order, leaves out its orbital and dipolar parts, and isn't given as a value. At Sb in Pd₂MnSb it was 15% too large (Phys. Rev. C 13, OSTI 7362589).", "The isomer shift is against CaSnO₃ or SnO₂, from the density at the nucleus by a straight line that is fitted to the measured shifts of 27 sites. How well it ranks similar crystals hasn't been tested.", "Spin–orbit coupling is left out, which can move the gradients at and beside Sn. In our tests it moved some heavy elements' by next to nothing, and Bi's in Bi₂Se₃ by over half.", "The gradients are those of the magnetic state, whose order, uneven filling of the orbitals or slight distortion can give a site a gradient or an asymmetry that the structure's symmetry forbids.", "The remaining notes are on the crystal's structure and ground state.", "In our tests on five chlorides and bromides, the gap in r²SCAN with a U was up to 1.5 eV too narrow. We have tested no fluoride, whose gap may be several eV too narrow.", "r²SCAN+U can choose the wrong magnetic order, or give one to a crystal that really has none."], "caution": "The crystal's structure or ground state is in some doubt; see the notes after the results.", "values": {"sites": {"Sn": {"isomer_shift_mm_per_s": 4.53, "quadrupole_splitting_mm_per_s": -0.21, "Vzz_1e21_V_per_m2": 2.51, "asymmetry": 0, "Vzz_axis": "along c", "contact_hyperfine_field_T": null}}}, "structure": {"cell": {"a": 6.027, "c": 9.13}, "sites": [["Sr", "2c", "1/3", "2/3", 0.25], ["Sn", "2b", 0, 0, 0], ["V", "2d", "2/3", "1/3", 0.25], ["F", "12i", 0.0412, 0.3671, 0.6297]], "relaxed_in": "r²SCAN+U (U = 1 eV on V)", "starting_structure": "a calculated one from the Alexandria database"}, "ground_state": {"method": "r²SCAN+U", "program": "dft", "energy_above_hull_meV_per_atom": 162, "magnetic_order": "ferromagnetic", "kind_of_order_is_decided_in_this_method": false}, "notes_on_the_results": {"notes": ["At Sn the calculation gives a contact hyperfine field of −5.9 T, counted as positive along the crystal's net spin moment.", "By Löwdin's projections, Sn's valence shell holds 1.86 s and 0.89 p electrons, of which the p orbital along the axis of Vzz holds 0.28 electrons, and the two across it 0.30 each on average. These counts move charge from anions to cations, so they compare only between sites with like neighbours, and to about 0.03 electron. In our tests an imbalance of under 0.2 electron followed the gradient poorly. In a few test crystals an s electron was worth about +3.6 mm/s of shift, and a p electron −0.4.", "The remaining notes are on the crystal's structure and ground state.", "The magnetic order is undecided, since the lowest states are too close to rank with confidence."]}, "run_times": {"this_property": ["r²SCAN single point (18 atoms, 48 k-points, spin-polarised): 17 s on 4 vCPUs (AMD EPYC).", "r²SCAN single point (18 atoms, 144 k-points, spin-polarised): 10 s on 16 vCPUs (AMD EPYC).", "r²SCAN single point with electric field gradients (18 atoms, 144 k-points, spin-polarised): 16 s on 16 vCPUs (AMD EPYC).", "r²SCAN single point (18 atoms, 144 k-points, spin-polarised): 18 s on 16 vCPUs (AMD EPYC).", "Together these used 13 vCPU-minutes."]}}